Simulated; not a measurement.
{"formula": "BaC2O2N2", "space_group": "R-3c", "property": "lattice thermal conductivity", "of": {"temperature_K": 600}, "method": {"name": "the phonons' Boltzmann equation with three-phonon, four-phonon and isotope scattering, and wave-like tunnelling between branches, on forces from r²SCAN", "program": "The DFT code, phono3py 4.13 and FourPhonon 1.3, with our own scripts for the force constants", "known_error": "In our test of r²SCAN near 300 K on 7 crystals with such strongly damped phonons, it was typically a factor of 1.4 from the measured value, and mostly too low."}, "notes": ["The crystal is taken as perfectly ordered, and any mixing of its elements on one kind of site, as in a solid solution, would usually lower the conductivity, and greatly if their masses differ widely.", "The conductivity is a mean over directions, for the perfect lattice as it is at 0 K, whether or not that survives to this temperature.", "The force constants were fitted to the forces in 34 randomly displaced supercells, with Born charges found by perturbation theory with r²SCAN.", "The strongest bonds set the cubic forces' share, which says little of a loosely held atom.", "The carriers' medians are weighted by the heat that each mode carries, and that of the free path needn't be the product of the other two. These medians follow whichever modes still carry the heat, so more scattering can raise them.", "Branches are counted from the lowest at each wavevector.", "The phonons' mesh has 147 wavevectors, and a listed mode's share of the heat is that of all its equivalent wavevectors together. The modes nearest Γ also stand for the longer waves that the mesh misses, so their shares, and those of the lowest frequencies, depend on the mesh. The four-phonon rates are sampled at random, so the lifetime and share of a mode that is scattered mostly that way can be far off.", "Tunnelling between branches is in the conductivity, and is left out of the shares of the heat and of the medians.", "The grains' walls are taken to scatter every phonon. The values by axis within one grain have the bulk crystal's tunnelling.", "An element's sites are numbered in the order in which the structure lists them.", "Wavevectors q are in the reciprocal axes of the conventional cell.", "The remaining notes are on the crystal's structure and ground state.", "The gap in r²SCAN is typically 20 to 30% too narrow, by our tests."], "caution": "Some of these results are doubtful; see the notes after them.", "structure": {"cell": {"a": 7.101, "c": 40.674}, "sites": [["Ba", "6a", 0, 0, 0.25], ["Ba", "12c", 0, 0, 0.1498], ["C", "36f", 0.038, 0.2023, 0.4621], ["O", "36f", 0.0068, 0.2685, 0.703], ["N", "36f", 0.0391, 0.2107, 0.5385]], "relaxed_in": "r²SCAN", "starting_structure": "a calculated one from the Materials Project"}, "values": {"conductivity_W_per_m_K": 0.89, "conductivity_by_axis_W_per_m_K": {"a": 0.98, "b": 0.98, "c": 0.69}, "isotopically_pure_conductivity_W_per_m_K": 0.89, "conductivity_in_100_nm_grains_W_per_m_K": 0.83, "conductivity_by_axis_within_one_100_nm_grain_W_per_m_K": {"a": 0.94, "b": 0.94, "c": 0.61}, "frequency_below_which_heat_is_carried_in_100_nm_grains_cm-1": {"50%": 44, "90%": 119}, "percent_of_heat_by_the_lowest_three_branches_in_100_nm_grains": 41, "lattice_thermal_diffusivity_mm2_per_s": 0.38, "isochoric_heat_capacity_MJ_per_m3_K": 2.31, "heat_carriers": {"median_free_path_nm": 8.9, "median_speed_km_per_s": 2.1, "median_lifetime_ps": 2.7, "percent_of_heat_capacity_that_carries_half_the_heat": 0.58}, "frequency_below_which_heat_is_carried_cm-1": {"50%": 42, "90%": 109}, "percent_of_heat_by_frequency_cm-1": {"0 to 50": 70, "50 to 100": 17, "100 to 150": 6, "150 to 200": 2, "200 to 250": 0, "250 to 300": 1, "over 300": 4}, "percent_of_heat_by_branch": {"1": 17, "2": 21, "3": 5, "4": 5, "5": 17, "6": 8, "7 to 126": 27}, "modes_that_carry_the_most_heat": [{"branch": 6, "at": "q = (1/7, 0, 0)", "equivalent_wavevectors": 6, "frequency_cm-1": 44, "speed_km_per_s": 5.1, "lifetime_ps": 2.7, "percent_of_heat": 6.7}, {"branch": 2, "at": "q = (1/7, 0, 0)", "equivalent_wavevectors": 6, "frequency_cm-1": 22, "speed_km_per_s": 2.8, "lifetime_ps": 8.7, "percent_of_heat": 6.3}, {"branch": 5, "at": "q = (0, 0, 1)", "equivalent_wavevectors": 2, "frequency_cm-1": 28, "speed_km_per_s": 3.3, "lifetime_ps": 14, "percent_of_heat": 6.3}, {"branch": 5, "at": "q = (0, 1/7, 1)", "equivalent_wavevectors": 6, "frequency_cm-1": 46, "speed_km_per_s": 4.5, "lifetime_ps": 3.0, "percent_of_heat": 5.6}, {"branch": 2, "at": "q = (1/7, 0, 1)", "equivalent_wavevectors": 6, "frequency_cm-1": 25, "speed_km_per_s": 2.1, "lifetime_ps": 12, "percent_of_heat": 4.9}, {"branch": 5, "at": "q = (1/7, 0, 1)", "equivalent_wavevectors": 6, "frequency_cm-1": 45, "speed_km_per_s": 4.1, "lifetime_ps": 2.3, "percent_of_heat": 3.5}, {"branch": 2, "at": "q = (0, 1/7, 1)", "equivalent_wavevectors": 6, "frequency_cm-1": 24, "speed_km_per_s": 2.0, "lifetime_ps": 8.9, "percent_of_heat": 3.4}, {"branch": 1, "at": "q = (1/7, 1/7, 1)", "equivalent_wavevectors": 12, "frequency_cm-1": 28, "speed_km_per_s": 2.1, "lifetime_ps": 4.7, "percent_of_heat": 2.9}], "heat_capacity_weighted_anharmonic_linewidth_percent_of_frequency": 7.6, "that_linewidth_without_four_phonon_scattering_percent": 4.1, "cubic_forces_at_classical_thermal_displacements_percent_of_harmonic": 16, "four_phonon_percent_of_heat_carrying_phonons_scattering": 30, "tunnelling_percent_of_conductivity": 41}, "ground_state": {"method": "r²SCAN", "program": "dft", "energy_above_hull_meV_per_atom": 0, "magnetic_order": "none"}, "notes_on_the_results": {"notes": ["The conductivity would be 37% higher without four-phonon scattering, and 1% lower in the relaxation-time approximation.", "Our own correction for the longest sound waves, which phono3py's mesh samples poorly, gives 10% of the conductivity.", "Tunnelling isn't calculated again for the mean values without four-phonon scattering, with one isotope of each element and in grains, but is held at 0.36 W/(m K).", "By the fitted force constants, the lowest optical mode at Γ is 30 cm⁻¹, moving the atoms mostly perpendicular to c, with 56% of its kinetic energy on Ba (56% on Ba2), 17% on O, 14% on N and 12% on C; and the lowest mode of the waves that double the cell, at q = (0, 0, 3/2), is 12 cm⁻¹, moving the atoms mostly perpendicular to c, with 62% of its kinetic energy on Ba (40% on Ba2 and 22% on Ba1), 15% on O, 13% on N and 10% on C. Under 40 cm⁻¹ the fit can be off by tens of cm⁻¹, and can hide a weak instability.", "At 600 K its phonons are strongly damped. Heat then also shifts their frequencies, which is left out, and can change the value by a third or more.", "In its harmonic spectrum, by frozen waves, a mode at Γ or on the zone's boundary is too soft, beside the calculation's noise, to be sure of its frequency or that it's real.", "The remaining notes are on the crystal's structure and ground state.", "An estimate puts this formula's other structure higher. It rests on a stored DFT result in the DFT code's r²SCAN+rVV10, shifted by a fit to the scale of the DFT code's r²SCAN. Only the shift depends on a structure that a learned potential relaxed."]}, "run_times": {"this_property": ["Drawing of randomly displaced supercells: 2 s on 4 vCPUs (AMD EPYC).", "r²SCAN single point, 38 runs: from 9 s (126 atoms, 2 k-points) to 43 s (210 atoms, 4 k-points) on 16 vCPUs (AMD EPYC), summing to 11 min.", "r²SCAN DFPT permittivity and Born charges with their ground state (42 atoms, 25 k-points, further k-points of its own for the field's response): 24 s on 16 vCPUs (AMD EPYC).", "phono3py and FourPhonon, phonon Boltzmann transport with three-phonon scattering and randomly sampled four-phonon processes, after a fit of force constants to given forces (42 atoms, 147 three-phonon q-points): 3.8 min on 16 vCPUs (AMD EPYC).", "Together these used 4.2 vCPU-hours."]}}